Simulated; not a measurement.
{"formula": "NaBi3O4Cl2", "space_group": "Amm2", "property": "orbital make-up of the electronic states", "method": {"name": "r²SCAN, with Löwdin's projections of the states", "program": "our DFT code", "known_error": "In our tests on 61 crystals, our DFT code and VASP agreed within 0.05 eV on a centre and 1 point on a share nine times in ten, but another choice of orbitals often changes a share by 10 to 60% of itself, and typically moves a centre by 0.1 eV, or by 0.3 for an early metal's d and 0.7 for a metal's p."}, "notes": ["Our DFT code projects the states on free atoms' orbitals, made orthogonal by Löwdin's method, and our own script averages over energy, so counts and shares are approximate.", "A shell's centre is the mean energy of the middle 80% of its filled states, over all its element's atoms, and its marks are the means around their 10% and 90% points. Its count includes its share of the bonds, so a formally empty shell has one too.", "What a shell has below the lowest energy that is counted, as in the 2s bands of N, O and F, is left out, so its count can be short.", "Energies are from the valence-band top, and states are counted down to −12 eV, or −17 for Bi 6s. A shell may have gaps between its marks, so its centre is a mean and needn't be a level. Weight in a distant band can pull a mark far out, and the centre too.", "The shares of the highest filled and the lowest empty state are means over any states that are degenerate with them. Those within 0.3 eV can differ, since a flatter band nearby can outweigh that state.", "The rest of the states lies in shells that aren't named, such as most elements' outer s, or in no orbital, as between the atoms. Most metals' empty p shells aren't projected on, so their neighbours' counts and shares take in part of that weight.", "These states are calculated without spin–orbit coupling, which would split Bi 6p.", "The remaining notes are on the crystal's structure and ground state.", "With spin–orbit coupling a gap in r²SCAN is usually too narrow, so it needn't be nearer the real one than the gap without."], "values": {"filled_shells": {"Bi 6s": {"electrons_per_atom": 1.7, "centre_eV": -8.02, "lower_mark_eV": -9.8, "upper_mark_eV": -0.9}, "Bi 6p": {"electrons_per_atom": 1.4, "centre_eV": -3.07, "lower_mark_eV": -4.4, "upper_mark_eV": -0.9}, "O 2p": {"electrons_per_atom": 5.0, "centre_eV": -2.17, "lower_mark_eV": -5.4, "upper_mark_eV": -0.5}, "Cl 3p": {"electrons_per_atom": 5.6, "centre_eV": -1.56, "lower_mark_eV": -3.0, "upper_mark_eV": -0.8}}, "shares_within_0.3_eV_of_the_valence_band_top_percent": {"O 2p": 58, "Cl 3p": 18, "Bi 6s": 14, "Bi 6p": 8, "the rest": 2}, "shares_within_0.3_eV_of_the_conduction_band_bottom_percent": {"Bi 6p": 73, "O 2p": 5, "Bi 6s": 5, "Cl 3p": 3, "the rest": 15}, "shares_of_the_highest_filled_state_percent": {"O 2p": 39, "Cl 3p": 36, "Bi 6s": 16, "Bi 6p": 8, "the rest": 1}, "shares_of_the_lowest_empty_state_percent": {"Bi 6p": 73, "Bi 6s": 7, "O 2p": 5, "the rest": 14}}, "structure": {"cell": {"a": 5.503, "b": 5.513, "c": 12.218}, "sites": [["Na", "2a", 0, 0, 0], ["Bi", "2a", 0, 0, 0.3071], ["Bi", "2b", 0.5, 0, 0.492], ["Bi", "2b", 0.5, 0, 0.808], ["O", "8f", 0.2572, 0.2419, 0.3969], ["Cl", "2a", 0, 0, 0.6522], ["Cl", "2b", 0.5, 0, 0.1423]], "relaxed_in": "r²SCAN", "starting_structure": "a calculated one from the Materials Project"}, "ground_state": {"method": "r²SCAN", "program": "our DFT code", "energy_above_hull_meV_per_atom": 0, "magnetic_order": "none"}, "notes_on_the_results": {"notes": ["The remaining notes are on the crystal's structure and ground state.", "Without spin–orbit coupling, a wide gap in r²SCAN of an oxide of Bi is typically within about 10% of the measured edge of absorption."]}, "run_times": {"this_property": ["Our DFT code, r²SCAN single point with density of states (10 atoms, 5×5×5 k-mesh, 1,210-point k-mesh for the density of states): 38 s on 16 vCPUs (Intel Xeon)."]}}